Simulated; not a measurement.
{"film": "amorphous In–Zn oxide (In:Zn = 2:1)", "defect": "none", "method": "Plane-wave PAW DFT in VASP 6.6.1, with the potentials In_d, Ga_d_GW, Zn, O and H, at 450 eV, in a periodic amorphous cell of about 72 metal atoms, made self-consistent at the one k-point (¼, ¼, ¼). Each run begins with a rough one in PBEsol, which in a charged cell gives a BRMIX warning, as it starts from neutral atoms. Every run is a single point at a structure that r²SCAN relaxed in our DFT code, in a cell that a learned potential had quenched. r²SCAN and LAK are meta-GGAs, and HSE06 is a screened hybrid. A quadrupole coupling, as NMR sees it, is C_Q = eQV_zz/h, where V_zz is the largest principal value in size of the electric field gradient at the nucleus, with the atoms at rest and no spin. η is that tensor's asymmetry, from 0 to 1, and near 1 the sign of C_Q means little. Q is 2.85783 for ²H, −25.58 for ¹⁷O, 772 for ¹¹⁵In, 107 for ⁷¹Ga and 122 for ⁶⁷Zn, in mb (Pyykkö, Mol. Phys. 116, 1328, 2018), the last good to 8%. The cores are frozen, so their polarisation is left out. Semicore r²SCAN frees the s and p shells under the metals' d shells, with their _sv_GW potentials at 520 eV. In, Ga and Zn count as bonded to O within 2.65, 2.35 and 2.5 Å, and to H within 2.45, 2.2 and 2.25, and H to O within 1.3.", "film's_making": "The film is modelled by 8 cubic, periodic and stoichiometric cells of 168 atoms, with no surface and no hydrogen of their own. A learned potential cooled each from a melt, at 30 K/ps from 1,900 to 700 K, at no pressure. Most compositions were cooled more slowly, but those like this one then tend to crystallise. r²SCAN relaxed the cells to zero pressure, though a cube keeps a shear stress of about 1 GPa, and aged them: it put a vacancy (neutral, and +2) or a proton at each O, or a hydride beside each metal atom, relaxed, undid that and relaxed again, and kept any form that was over 0.04 eV lower with no O–O or metal–metal bond. A wider search can still find lower ones. A sputtered or ALD film isn't made so, and its structure may differ.", "known_errors": "Against PySCF's r²SCAN with all electrons in 11 small molecules, the gradients at In, Ga and Zn were on average 10 to 12% too small with the usual potentials, and 2 to 4% with semicore ones, which free the next s and p shells. With either they were about 4% too small at O, and 3% too large at H. In four cells of amorphous InGaZnO₄, semicore potentials raised In's by 10%, Ga's by 9% and Zn's by 4%. No value here is corrected for that. In five defects' cells with the usual potentials, a cutoff of 600 eV or four k-points moved an element's in r²SCAN by under 1% on average. No larger cell was tried, and no second code has repeated a film.", "lab_check": "Against seven measured couplings of Zn, Ga and O in crystalline oxides and hydroxides, r²SCAN's median miss was 20%, which misses our bar of 15%, LAK's 20% and HSE06's 18%. r²SCAN's were 20 to 26% too small at three Ga, 43% at the one Zn, and up to 17% too large at three O. With semicore potentials, which we tried afterwards, its median miss was 18%. We found none at In or H, or in a film.", "summary_of": "Quadrupole couplings", "density_g/cm³": 6.48, "cells": 8, "the mean size of ¹¹⁵In's C_Q over a cell's atoms, in MHz": {"values": 8, "mean": {"r²SCAN": 197, "LAK": 195, "HSE06": 207, "semicore r²SCAN": 214}, "standard_deviation": {"r²SCAN": 12, "LAK": 12, "HSE06": 13, "semicore r²SCAN": 13}, "least": {"r²SCAN": 184, "LAK": 183, "HSE06": 194, "semicore r²SCAN": 200}, "most": {"r²SCAN": 221, "LAK": 219, "HSE06": 234, "semicore r²SCAN": 240}}, "the mean size of ¹⁷O's C_Q over a cell's atoms, in MHz": {"values": 8, "mean": {"r²SCAN": 2.76, "LAK": 2.57, "HSE06": 2.91, "semicore r²SCAN": 2.75}, "standard_deviation": {"r²SCAN": 0.1, "LAK": 0.09, "HSE06": 0.11, "semicore r²SCAN": 0.1}, "least": {"r²SCAN": 2.62, "LAK": 2.44, "HSE06": 2.78, "semicore r²SCAN": 2.61}, "most": {"r²SCAN": 2.95, "LAK": 2.75, "HSE06": 3.11, "semicore r²SCAN": 2.94}}, "the mean size of ⁶⁷Zn's C_Q over a cell's atoms, in MHz": {"values": 8, "mean": {"r²SCAN": 20.7, "LAK": 21.1, "HSE06": 21.3, "semicore r²SCAN": 21.5}, "standard_deviation": {"r²SCAN": 1.3, "LAK": 1.3, "HSE06": 1.3, "semicore r²SCAN": 1.3}, "least": {"r²SCAN": 19.6, "LAK": 20.0, "HSE06": 20.1, "semicore r²SCAN": 20.2}, "most": {"r²SCAN": 23.0, "LAK": 23.4, "HSE06": 23.4, "semicore r²SCAN": 23.7}}}